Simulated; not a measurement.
{"formula": "VP2S6", "space_group": "P1", "property": "piezoelectric response", "method": {"name": "r²SCAN+rVV10, from the Berry phases and stresses of strained cells, the Born charges and the vibrations at Γ, at 0 K, with those charges from Berry phases, and with the electronic permittivity in HSE06, in its magnetic order", "program": "dft", "known_error": "In our tests of r²SCAN on three crystals like wurtzite, d₃₃ was 2 to 20% from the measured one, and a soft crystal's coefficients, or those whose electrons' and atoms' parts largely cancel, can be much further off; none of those tests was on a magnet."}, "notes": ["Perturbation theory here doesn't take r²SCAN with spin, so the electronic permittivity, on which k² and g rest in part, is HSE06's. In our tests HSE06's electronic permittivity was 5% below the measured one in MnO, and 7 to 25% below PBEsol+U's in four oxides.", "The coefficients are the independent ones of one domain, in Voigt's notation, with x along a and y in the plane of a and b. e is for a held strain, and d for a free crystal. Both change sign in the inverted crystal.", "The remaining notes are on the crystal's structure and ground state.", "Without a U, the gap in r²SCAN+rVV10 of a compound with moments on an open d shell can be several times too narrow.", "r²SCAN+rVV10 can choose the wrong magnetic order, or give one to a crystal that really has none."], "caution": "The crystal's structure or ground state is in some doubt; see the notes after the results.", "values": {"largest_longitudinal_e_C_per_m2": 0.32, "largest_longitudinal_d_pC_per_N": 7.9, "largest_shear_d_pC_per_N": 14.1, "size_of_hydrostatic_d_pC_per_N": 3.1, "largest_longitudinal_g_mV_m_per_N": 49.1, "largest_thickness_coupling_k2_percent": 0.8, "largest_shear_thickness_coupling_k2_percent": 1.1, "largest_clamped_film_e31f_C_per_m2": 0.31, "largest_harvesting_figure_GPa": 0.62, "e_C_per_m2": {"e11": 0.01, "e12": -0.06, "e13": -0.05, "e14": 0.02, "e15": 0.08, "e16": -0.26, "e21": -0.16, "e22": -0.11, "e23": 0.0, "e24": 0.06, "e25": -0.08, "e26": 0.02, "e31": 0.0, "e32": -0.01, "e33": 0.03, "e34": 0.01, "e35": 0.01, "e36": -0.08}, "d_pC_per_N": {"d11": -0.1, "d12": -0.5, "d13": -1.8, "d14": 0.2, "d15": 9.1, "d16": -8.3, "d21": -1.2, "d22": -1.1, "d23": 0.4, "d24": 8.6, "d25": -8.8, "d26": 1.4, "d31": 0.0, "d32": -0.2, "d33": 0.9, "d34": 0.9, "d35": 1.0, "d36": -2.6}}, "structure": {"cell": {"a": 5.891, "b": 5.93, "c": 7.114, "alpha": 66.01, "beta": 66.42, "gamma": 60.23}, "sites": [["V", "1a", 0, 0, 0], ["P", "1a", 0.6257, 0.5886, 0.1708], ["P", "1a", 0.7286, 0.7024, 0.8281], ["S", "1a", 0.0743, 0.3784, 0.7511], ["S", "1a", 0.2483, 0.8756, 0.2486], ["S", "1a", 0.4088, 0.7568, 0.7513], ["S", "1a", 0.6279, 0.2146, 0.2486], ["S", "1a", 0.7944, 0.0403, 0.7505], ["S", "1a", 0.9165, 0.5908, 0.2485]], "relaxed_in": "r²SCAN+rVV10", "starting_structure": "a calculated one from the Alexandria database"}, "ground_state": {"method": "r²SCAN+rVV10", "program": "dft", "energy_above_hull_meV_per_atom": 35, "magnetic_order": "ferromagnetic", "kind_of_order_is_decided_in_this_method": false}, "notes_on_the_results": {"notes": ["Elastic constants, with the atoms free and no field: C₁₁ = 86.4, C₁₂ = 25.3, C₁₃ = 3.0, C₂₂ = 88.7, C₂₃ = 2.8, C₃₃ = 30.7, C₄₄ = 7.6, C₅₅ = 8.2 and C₆₆ = 31.3 GPa, among others.", "The longitudinal e is largest in size along (x, y, z) = (0.76, −0.60, 0.25), at +0.32 C/m². Of that, +0.14 comes from the electrons with the atoms held, and +0.18 from the atoms' shifts, to which the vibration at 147 cm⁻¹ (96% S, by kinetic energy) gives +0.27.", "A plate's most nearly longitudinal thickness vibration has a coupling k² of up to 0.8%, with the plate's normal along (x, y, z) = (0.48, −0.48, 0.73). Along it, the static permittivity with the cell held is 14.3, and the stiffness against stretching is 36 GPa. A shear thickness vibration's k² is up to 1.1%, with the normal along (x, y, z) = (0.92, 0.05, 0.39). Its motion is along (x, y, z) = (−0.04, 1.00, −0.04), with an e of 0.24 C/m² in size and a stiffness at zero field of 25.7 GPa. The static permittivity along that normal is 23.6.", "In a film that its substrate holds in the plane, the transverse coefficient e₃₁,f, which is the charge on its faces for a stretch in the plane, is up to 0.31 C/m² in size, with the film's normal along (x, y, z) = (0.76, −0.46, 0.46). With that normal, e₃₁,f is −0.31 C/m² for a stretch along (x, y, z) = (0.60, 0.77, −0.21), against −0.11 for one across that. Of the −0.31, −0.16 comes from the electrons with the atoms held, and −0.15 from the atoms' shifts, to which the vibration at 129 cm⁻¹ (65% S and 28% V, by kinetic energy) gives −0.43. The harvesting figure e₃₁,f²/ε is up to 0.62 GPa, with the normal along (x, y, z) = (0.49, −0.28, 0.83), where e₃₁,f is 0.27 C/m² in size and the film's relative permittivity is 13.1.", "In size, the largest longitudinal d is 7.9 pC/N, along (x, y, z) = (0.68, −0.58, 0.45). The largest voltage coefficient g of a plate with electrodes on its faces, which is d over the free crystal's permittivity, both along its normal, is 49.1 mV m/N, along (x, y, z) = (−0.30, 0.46, 0.84). The largest shear coefficient of any cut is 14.1 pC/N in size, with the field along (x, y, z) = (−0.78, 0.60, 0.17), and the shear in a plane that contains the field. The hydrostatic coefficient, which is the polarisation that an equal pressure on all sides gives, is 3.1 pC/N in size.", "For comparison, the crystal was relaxed again and calculated wholly in PBEsol, with a U of 2.4 eV on V, without dispersion forces. Its volume there is 1.7% larger. Its gap on the k-mesh is then 0.43 eV. That gives a largest longitudinal e of 0.36 C/m² and d of 9.2 pC/N. That relaxation, and any run in PBEsol with phonons or Berry phases, count in this record's times, but not in its values.", "The remaining notes are on the crystal's structure and ground state.", "The crystal's relaxation began in space group R3 with 9 atoms in the primitive cell, and didn't keep that symmetry."]}, "run_times": {"this_property": ["r²SCAN+rVV10 finite-difference Γ-point phonons with their ground state (9 atoms, 240 k-points, spin-polarised): 9.6 min on 16 vCPUs (AMD EPYC).", "r²SCAN+rVV10 single point with Berry-phase polarisation, 68 runs (9 atoms, spin-polarised): from 14 s (294 k-points) to 59 s (448 k-points) on 16 vCPUs (AMD EPYC), summing to 30 min.", "HSE06 single point (9 atoms, 48 k-points, spin-polarised): 32 s on 16 vCPUs (AMD EPYC).", "HSE06 DFPT permittivity and Born charges with their ground state (9 atoms, 48 k-points, further k-points of its own for the field's response, spin-polarised): 11 min on 32 vCPUs (AMD EPYC).", "PBEsol+U single point, 8 runs (spin-polarised): from 16 s (36 atoms, 16 k-points) to 73 s (36 atoms, 64 k-points) on 16 vCPUs (AMD EPYC), summing to 3.5 min.", "PBEsol+U search for the lowest filling of the orbitals (36 atoms, 6 k-points, spin-polarised, light settings): 3.1 min on 4 vCPUs (AMD EPYC).", "PBEsol+U relaxation, 2 runs (36 atoms, spin-polarised): 72 s (60 k-points, 2 steps) and 2.5 min (32 k-points, 11 steps) on 16 vCPUs (AMD EPYC).", "PBEsol+U single point with band energies, 3 runs (9 atoms, 245 k-points, spin-polarised): from 16 s (bands at 15 k-points) to 28 s (bands at 376 k-points) on 16 vCPUs (AMD EPYC), summing to 62 s.", "PBEsol+U DFPT Γ-point phonons, permittivity and Born charges with their ground state (9 atoms, 245 k-points, further k-points of its own for the field's response, spin-polarised): 3.9 min on 16 vCPUs (AMD EPYC).", "PBEsol+U single point with Berry-phase polarisation, 13 runs (9 atoms, 448 k-points, spin-polarised): 24 to 43 s each on 16 vCPUs (AMD EPYC), summing to 6.4 min.", "Together these used 22 vCPU-hours."]}}